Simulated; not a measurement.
{"formula": "Mn2TiGa", "space_group": "P4/mmm", "property": "optical response and colour of a metal", "method": {"name": "r²SCAN", "program": "dft", "known_error": "In our tests on 21 metals, its reflectance near 633 nm missed the measured one by 4 percentage points in the median, but by 19 to 28 in copper, TiN and AuAl₂, and in an earlier test by 38 in VN."}, "notes": ["The spectrum is that of independent particles, without local fields or spin–orbit coupling. The free electrons' damping isn't calculated, but taken as 0.1 eV. The transitions between bands are smeared by 0.1 eV, and their lifetimes, which would smooth peaks and dips, are left out.", "A reflectance is a flat surface's at normal incidence, and the colour is that of its mirror reflection in daylight. They and ε are means over polarisations. The film is free-standing and has that mean ε, and the sunlight is AM1.5G. The sphere is far smaller than the wavelength, and a value for a range is a mean over photon energy. The dip is the lowest clear local minimum from 390 to 750 nm, and its place is only rough.", "These are the figures of the magnetic order that is given, and can change much with that order. The plasma energy and colour can be far off if the moments are false.", "The lowest plasmon is taken as the first energy at which ε₁ rises through zero with an ε₂ under 2, or under 5 if that zero is sharp. The strongest peak of energy loss can lie far higher. Over 8 eV ε₁ often grazes zero, so the plasmon can be many eV wide, and another zero could have counted. Its energy hasn't been tested against measurement.", "The remaining notes are on the crystal's structure and ground state.", "r²SCAN can give a metal moments that are too large, or that the real one lacks, and can choose the wrong order."], "structure": {"cell": {"a": 4.046, "c": 3.321}, "sites": [["Mn", "2e", 0, 0.5, 0.5], ["Ti", "1a", 0, 0, 0], ["Ga", "1c", 0.5, 0.5, 0]], "relaxed_in": "r²SCAN", "starting_structure": "a calculated one from the Open Quantum Materials Database"}, "values": {"unscreened_plasma_energy_of_free_electrons_eV": 3.38, "least_unscreened_plasma_energy_over_polarisations_eV": 2.67, "polarisation_of_plasmon_and_onset": "along c", "lowest_plasmon_eV": 18.19, "interband_onset_eV": null, "reflectance_percent": {"450 nm": 49, "550 nm": 55, "633 nm": 55, "650 nm": 55}, "permittivity_at_633_nm": {"ε1": 1.4, "ε2": 23}, "dip_in_reflectance": {"wavelength_nm": 400, "reflectance_percent": 43}, "interband_ε2": {"0.5 eV": 54, "0.75 eV": 50, "1 eV": 39, "1.25 eV": 34, "1.5 eV": 28, "2 eV": 23, "3 eV": 13, "5 eV": 9.4}, "colour_CIELAB": {"L*": 79, "a*": -1, "b*": 6, "C*": 6}, "sunlight_absorbed_by_an_opaque_piece_percent": 43, "daylight_through_a_10_nm_film_percent": 22, "width_of_hyperbolic_range_eV": 0.0, "absorption_of_a_small_sphere_in_water_um2_per_um3": {"400 to 700 nm": 15, "700 to 1350 nm": 4.5}, "mean_interband_ε2_from_800_to_2500_nm": 40}, "ground_state": {"method": "r²SCAN", "program": "dft", "energy_above_hull_meV_per_atom": 10, "magnetic_order": "ferrimagnetic"}, "notes_on_the_results": {"notes": ["The free electrons' plasma energy is 3.38 eV (2.7 across c and 4.5 along c). The plasmon is given for light polarised along c, where the crystal conducts best. That polarisation's ε₁ first rises through zero at 1.18 eV, but with an ε₂ of 32 that is too damped to count as a plasmon. The lowest zero that is sharp, or has little loss, is the plasmon at 18.19 eV.", "Up to 8 eV, the mean ε₂ of the transitions between bands has a local peak of 54 at 0.5 eV. For light polarised along c, the ε₂ of the transitions between bands is already over 1 at 0.3 eV, the lowest energy that is looked at, so no onset is given. A clear window, in which it stays under 1 just above the plasmon, is looked for only where the plasmon lies under 5 eV.", "At 633 nm, by axis, ε is 2.7 + 24i across c and −1.4 + 21i along c.", "The absorption of a small sphere of it in water has no strong, clear peak between 0.5 and 5 eV, but rises to 54 μm² per μm³ by 5 eV. The sphere's plasmon needs ε₁ near −3.5 and a small ε₂.", "From 0.3 eV, the lowest energy that is looked at, to 1.17 eV, ε₁ is negative for one polarisation and positive for another, and that is the widest of several such stretches. But to count as hyperbolic it has to be larger in size than ε₂ in both, and no such range is 0.05 eV wide. Within that stretch it comes nearest at 0.46 eV, where ε is 24 + 60i across c and −45 + 73i along c."]}, "run_times": {"this_property": ["r²SCAN single point with independent-particle optics (4 atoms, 3,744 k-points, 33 empty bands, spin-polarised): 16 min on 4 vCPUs (AMD EPYC)."]}}